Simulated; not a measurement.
{"formula": "K2CeU2S6", "space_group": "C2/m", "property": "Bader charges", "method": {"name": "r²SCAN+rVV10, with Bader's analysis of the density", "program": "our DFT code", "known_error": "In our tests on over 100 crystals, our DFT code's and VASP's mean charges of an element differed by 0.01 e in the median, and by about 0.3 e at most, in perchlorates, where our DFT code's match a calculation with all the electrons."}, "notes": ["A Bader charge is not an oxidation state: in a salt it's usually smaller, and in an alloy it also counts how the atoms share the space.", "Our own script averages the atoms' charges, and gives any maximum of the density on a bond between two like atoms of a non-metal or metalloid to those atoms.", "The values leave out spin–orbit coupling.", "The remaining notes are on the crystal's structure and ground state.", "r²SCAN leaves the 4f electron of trivalent Ce at the Fermi level, which can make an insulator a metal. A partly filled 4f shell has several states in r²SCAN, and a calculation can end in one that is up to 0.1 eV per atom above the lowest.", "A partly filled 5f shell has several states in r²SCAN, and a calculation can end in one that is up to 0.1 eV per atom above the lowest, with another gap and another ranking of the magnetic orders.", "The ground state's moments on uranium are the spins alone, without the orbital moments that spin–orbit coupling brings. The real moments on uranium, and their order, may be quite different, or they may vanish.", "r²SCAN puts the filled 5f levels of uranium too high and the empty ones too low, which can close a gap, and then makes its magnetic order unreliable.", "r²SCAN+rVV10 can give a metal moments that are too large, or that the real one lacks, and can choose the wrong order."], "caution": "Some of these results are doubtful; see the notes after them.", "values": {"mean_charges_e": null}, "structure": {"cell": {"a": 7.115, "b": 12.451, "c": 7.676, "beta": 107.66}, "sites": [["K", "4g", 0, 0.165, 0], ["Ce", "2c", 0, 0, 0.5], ["U", "4h", 0, 0.3346, 0.5], ["S", "4i", 0.2741, 0, 0.2969], ["S", "8j", 0.236, 0.173, 0.7]], "relaxed_in": "r²SCAN+rVV10", "starting_structure": "a calculated one from the Alexandria database"}, "ground_state": {"method": "r²SCAN+rVV10", "program": "our DFT code", "energy_above_hull_meV_per_atom": 39, "magnetic_order": "ferromagnetic", "kind_of_order_is_decided_in_this_method": false}, "notes_on_the_results": {"notes": ["A run for this analysis departs from the ground state's: a moment differs by 4.51 μB. So one of the two isn't converged, or they are in different states. For that reason its figures, which follow, don't count as the crystal's values.", "Bader charges, in e, as each element's mean: K +0.82, Ce +1.87, U +2.04 and S −1.27.", "The atoms' regions have mean volumes, in Å³, of: K 22.1, Ce 20.7, U 20.7 and S 34.7. They leave out 3% of the cell, where the density is under 0.001 electrons per bohr³.", "The remaining notes are on the crystal's structure and ground state.", "The magnetic order is undecided, since no other order was obtained on this structure.", "A distortion to a lower symmetry strains the crystal by up to 0.4% and shifts atoms by up to 0.02 Å, which is averaged out in the structure that is given."]}, "run_times": {"this_property": ["Our DFT code, r²SCAN+rVV10 single point with Bader charges, with its SCF unconverged (22 atoms, 144 k-points, spin-polarised): 18 min on 16 vCPUs (Intel Xeon).", "Our DFT code, r²SCAN+rVV10 single point with Bader charges (22 atoms, 144 k-points, spin-polarised): 22 min on 32 vCPUs (AMD EPYC).", "Together these used 16 vCPU-hours."]}}